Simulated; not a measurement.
{"formula": "V3NiIr2", "space_group": "Cmmm", "property": "magnetic ordering temperature, exchange couplings and magnons", "method": {"name": "r²SCAN linear response, with a classical Monte Carlo", "program": "The DFT code and UppASD 6.0.2"}, "notes": ["The spins are turned slightly, with all the electrons free to relax, and the energy is mapped on E = −Σ J e·e over pairs of unit vectors, so a positive J favours parallel spins.", "The model leaves out anisotropy, which can hold a collinear order against a small gain.", "The Curie–Weiss temperature is much rougher than an ordering temperature, and can have the wrong sign where couplings compete.", "A coupling's neighbours are the number of such pairs that an atom of its first site has, on average.", "An element's sites are numbered as they come in the structure.", "The values leave out spin–orbit coupling."], "caution": "Some of these results are doubtful; see the notes after them.", "structure": {"cell": {"a": 3.776, "b": 11.245, "c": 3.679}, "sites": [["V", "2a", 0, 0, 0], ["V", "4i", 0, 0.3373, 0], ["Ni", "2c", 0.5, 0, 0.5], ["Ir", "4j", 0, 0.1616, 0.5]], "relaxed_in": "r²SCAN", "starting_structure": "a calculated one from the Alexandria database"}, "values": {"neel_temperature_K": null, "mean_field_temperature_K": null, "curie_weiss_temperature_K": 95, "model_keeps_the_order": false, "magnon_bandwidth_meV": null, "mean_spins_by_hirshfeld_partitioning_μB": {"V2": 0.62}, "chief_couplings": [{"pair": "V2–V2", "distance_Å": 2.72, "neighbours": 2, "spins": "opposed", "J_meV": -2.86}, {"pair": "V2–V2", "distance_Å": 3.66, "neighbours": 1, "spins": "opposed", "J_meV": 2.53}, {"pair": "V2–V2", "distance_Å": 3.68, "neighbours": 2, "spins": "parallel", "J_meV": 0.18}, {"pair": "V2–V2", "distance_Å": 3.78, "neighbours": 2, "spins": "parallel", "J_meV": -1.93}, {"pair": "V2–V2", "distance_Å": 5.19, "neighbours": 2, "spins": "opposed", "J_meV": 1.89}, {"pair": "V2–V2", "distance_Å": 5.27, "neighbours": 2, "spins": "opposed", "J_meV": -7.4}, {"pair": "V2–V2", "distance_Å": 5.27, "neighbours": 4, "spins": "parallel", "J_meV": 0.57}, {"pair": "V2–V2", "distance_Å": 7.98, "neighbours": 4, "spins": "parallel", "J_meV": 3.74}, {"pair": "V2–V2", "distance_Å": 10.7, "neighbours": 2, "spins": "opposed", "J_meV": 1.86}]}, "ground_state": {"method": "r²SCAN", "program": "dft", "energy_above_hull_meV_per_atom": 48, "magnetic_order": "antiferromagnetic", "kind_of_order_is_decided_in_this_method": null}, "notes_on_the_results": {"notes": ["In this calculation it is a metal. The spins of V2 are given the atoms' own moments, by Hirshfeld's partitioning, since the DFT code's figure for the moment that turns with each is much smaller, or of the other sign. The magnons depend on that choice, and are rough.", "All of one atom's couplings add up to: V2 +25.4 meV. In such a sum each counts as positive where it favours this order. The model fades them out between 12 and 24 Å, and each sum is of the faded ones, though the chief couplings are given whole. In the model, parallel spins lie 0.46 meV per spin above this order, with the structure held.", "Cooled in UppASD, the model ends in a spiral or canted state, 5.4 meV per spin below this order. That gain is 29.8% of the cooled state's energy. In that state the V2–V2 pairs at 3.78 Å that are parallel in this order have a mean cosine of −0.99, and the V2–V2 pairs at 7.98 Å that are parallel in this order have a mean cosine of +0.24.", "In a classical Monte Carlo (UppASD) the cooled state orders at 99 K, against 136 K in mean field. Since that state isn't the collinear order that was calculated, neither of its temperatures is given as a value. Couplings from small turns may not hold so far from the calculated order, so they suggest only that turning some spins would lower it. In one direction its order has next to no stiffness, since its layers or chains are hardly coupled or since couplings cancel, and a lone layer or chain of such spins never quite orders. So the Monte Carlo's figure is only an estimate: the temperature at which the order spreads across the finite sample that was simulated, or across one of its layers. Whether and where the real crystal orders would depend on its anisotropy and on quantum fluctuations, which are left out.", "The response is on a k-mesh of 1,500 points, with a smearing of 0.1 eV.", "A metal's distant couplings converge slowly. In our test on 142 metals of up to 16 atoms, by the force theorem, a k-mesh 1.5 times as fine, with the couplings faded out by 36 Å, changed the mean-field temperature by a median 1%. It changed those stiffnesses and magnon speeds that we would give as values by a median 3%, and one in ten by over 14%, and it reversed the order's stability against small turns in 9 of the metals.", "The remaining notes are on the crystal's structure and ground state.", "Whether the kind of order is decided isn't given, since it didn't pass our checks.", "DFT often gives a metal weak moments that the real one lacks, so this one's may not be real."]}, "run_times": {"this_property": ["r²SCAN single point (6 atoms, 200 k-points, spin-polarised, light settings): 14 s on 4 vCPUs (AMD EPYC).", "r²SCAN single point with exchange couplings (6 atoms, 1,500 k-points, spin-polarised): 24 min on 16 vCPUs (Intel Xeon).", "UppASD, classical Heisenberg Monte Carlo temperature scan with the model's ground state (2 spins and 1,480 couplings per cell, supercells of some thousands of spins): 12 min on 4 vCPUs (AMD EPYC).", "Together these used 7.4 vCPU-hours."]}}